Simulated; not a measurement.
{"formula": "RbCu2BrCl2", "space_group": "P2_1/m", "property": "band gap", "method": {"name": "HSE06, without phonons or spin–orbit coupling, but for the values that name the coupling", "program": "dft", "known_error": "In our tests on 80 compounds of Cu or Ag, HSE06 missed the measured gap by 0.35 eV on average, and was usually too narrow."}, "notes": ["The remaining notes are on the crystal's structure and ground state.", "r²SCAN binds monovalent Cu in halides too weakly against divalent Cu and the metal, by 0.3 to 0.5 eV for each Cu atom in our tests against measurement. So it makes the real CuCl, CuBr and CuI unstable, and halides with less Cu too stable."], "values": {"band_gap_eV": 3.27, "gap_type": "direct", "valence_top_at": "Γ", "conduction_bottom_at": "Γ", "least_direct_gap_eV": 3.27, "band_gap_with_spin_orbit_eV": 3.24}, "structure": {"cell": {"a": 7.499, "b": 5.275, "c": 7.751, "beta": 109.52}, "sites": [["Rb", "2e", 0.1629, 0.25, 0.3292], ["Cu", "4f", 0.3859, 0.4978, 0.8353], ["Br", "2e", 0.689, 0.25, 0.9145], ["Cl", "2e", 0.112, 0.25, 0.7417], ["Cl", "2e", 0.6202, 0.25, 0.4096]], "relaxed_in": "r²SCAN+rVV10", "starting_structure": "a calculated one, made by putting other elements into a structure from the Materials Project or the Crystallography Open Database and relaxing it with the learned potential PET-OMat"}, "ground_state": {"method": "r²SCAN+rVV10", "program": "dft", "energy_above_hull_meV_per_atom": 19, "band_gap_eV": 1.99, "magnetic_order": "none"}, "notes_on_the_results": {"notes": ["The gap with spin–orbit coupling is HSE06's, less the 0.03 eV that the coupling takes from the gap in r²SCAN on this structure."]}, "run_times": {"this_property": ["HSE06 single point with band energies (12 atoms, 45 k-points, bands at 7 k-points): 35 s on 16 vCPUs (Intel Xeon).", "r²SCAN single point, 2 runs (12 atoms): 13 s (36 k-points) and 49 s (144 k-points) on 4 vCPUs (Intel Xeon).", "r²SCAN single point with band energies (12 atoms, 36 k-points, bands at 99 k-points): 16 s on 16 vCPUs (Intel Xeon).", "r²SCAN single point with band energies (12 atoms, 36 k-points, bands at 20 k-points): 19 s on 4 vCPUs (Intel Xeon).", "r²SCAN+SOC single point with band energies (12 atoms, 36 k-points, with a search for the band edges over many further k-points): 14 s on 16 vCPUs (Intel Xeon).", "Together these used 23 vCPU-minutes.", "Of these, the runs added for a study of the band edges with spin–orbit coupling (methods run: r²SCAN, r²SCAN+SOC) used 13 vCPU-minutes.", "A calculation may also rest on runs that weren't added for it."]}}